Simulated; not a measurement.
{"material": "amorphous Hf₇₃Al₁₉Ti₈ oxide", "family": "amorphous high-κ oxides", "design": {"base": "Hf", "second": "Ti", "second_percent": 8, "third": "Al", "third_percent": 19, "fourth": null, "fourth_percent": 0, "nitrogen": 0}, "nominal_atomic_percent": {"Al": 6.54, "Hf": 25.13, "O": 65.58, "Ti": 2.75}, "method": "One cell of this glass, which learned potentials quenched from the melt and DFT then relaxed. One cell's values scatter about the glass's. Springs kept the hot anions from pairing. So fast a quench leaves more disorder than a real glass has, and the composition may really crystallise or unmix. VASP then calculated the cells in r²SCAN+rVV10 at one k-point, without spin. A cell counts as relaxed if no force is over 0.15 eV/Å. A learned potential proposes how the ions follow a strain or a field, and directions in which it slides are pinned. That can leave one cell's modulus a fifth too high. The moduli are Voigt's averages, an upper bound. Neighbours are counted within 1.32 times the cation's usual distance to its three nearest anions, and their means are over the cations. The mean bond length averages each kind of bond's median. The formation energy is from the elements' crystals and molecules, whose runs had their own cutoff and k-meshes, with no correction. The electrons' responses are plain r²SCAN's. The spectrum is of independent electrons on a finer mesh, with the empty bands raised by HSE06's shift. Tauc's line is fitted where α is 30,000 to 200,000 per cm, and no gap is given where it ends well below the cells' lowest transitions. The index is at 633 nm, from ε∞ in a finite field, with that spectrum's dispersion.", "check_against_measurements": {"summary": "Against measurements on dense films and bulk glasses of oxides and oxynitrides, this method's mean error, and its root-mean-square error in a change, were: density 1% low and 5% (45 cases); Young's modulus 18% low and 21% (29 cases); index 1% high and 3% (34 cases); dielectric constant κ 3% low and 37% (76 cases); Tauc gap 13% low and 23% (31 cases, and 1 with no value). Over amorphous materials of all sorts, they were 1% high and 2% for 50 bond lengths, and 1% high and 13% for 53 coordination numbers. No formation energy or thermal conductivity was compared.", "properties": {"density": {"bar": "met", "least_change_taken_as_resolved": "12%"}, "Young's modulus": {"bar": "missed, with an error in a change of 21% (23% among films), against a bar of 11% and 64% for predicting no change", "least_change_taken_as_resolved": "26%"}, "refractive index": {"bar": "missed, with an error in a change of 4.1% among films, against a bar of 3.5% and 19% for predicting no change", "least_change_taken_as_resolved": "7%"}, "dielectric constant κ": {"bar": "missed, with an error in a change of 37% (45% among films), against a bar of 15% and 90% for predicting no change", "least_change_taken_as_resolved": "57%"}, "Tauc gap": {"bar": "missed, with an error in a change of 23%, against a bar of 9% and 39% for predicting no change", "least_change_taken_as_resolved": "26%"}, "mean bond length": {"bar": "missed, with an error in a change of 2.7% among films, against a bar of 2% and 22% for predicting no change", "least_change_taken_as_resolved": "4%"}, "mean coordination number": {"bar": "missed, with an error in a change of 13% (15% among films), against a bar of 10% and 69% for predicting no change", "least_change_taken_as_resolved": "17%"}}}, "atoms_in_the_cell": {"Al": 6, "Hf": 25, "O": 65, "Ti": 3}, "density_g_per_cm3": 8.295, "youngs_modulus_gpa": 128.807, "mean_coordination": 5.971, "mean_bond_length_angstrom": 2.054, "formation_energy_ev_per_atom": -3.592, "bulk_modulus_gpa": 117.547, "shear_modulus_gpa": 48.888, "failures": [], "structure_from_the_learned_potential": {"cubic_cell_side_angstrom": 10.544, "positions_angstrom": {"Al": [[5.298, 5.393, 8.449], [1.809, 3.947, 4.893], [7.335, 3.112, 8.724], [4.423, 3.258, 0.009], [4.753, 7.842, 5.661], [5.581, 0.385, 4.257]], "Hf": [[0.96, 3.838, 9.814], [9.538, 6.568, 9.528], [2.101, 6.06, 7.215], [7.494, 6.17, 1.843], [2.005, 0.654, 9.826], [1.1, 8.73, 1.301], [5.31, 10.451, 7.339], [2.748, 1.85, 2.237], [9.632, 3.905, 6.565], [8.333, 9.05, 3.248], [7.397, 7.019, 6.545], [8.645, 10.529, 9.155], [7.691, 3.139, 3.539], [1.716, 1.354, 6.694], [2.598, 9.919, 4.321], [3.549, 6.121, 0.445], [9.991, 0.989, 1.365], [2.321, 6.761, 3.529], [5.151, 8.539, 2.23], [5.05, 5.197, 3.91], [6.044, 1.211, 1.059], [10.443, 8.51, 6.441], [6.462, 8.373, 9.905], [8.539, 0.924, 6.031], [9.77, 6.139, 4.243]], "O": [[8.901, 4.086, 8.455], [6.615, 1.485, 3.034], [7.19, 8.343, 1.477], [10.392, 1.956, 6.381], [6.677, 10.197, 8.848], [3.938, 8.099, 4.071], [1.443, 2.247, 8.573], [3.837, 4.855, 7.504], [0.753, 5.86, 2.74], [2.983, 5.369, 4.934], [1.138, 7.907, 7.837], [8.991, 0.036, 4.359], [9.815, 9.658, 1.935], [6.438, 4.437, 2.62], [1.628, 0.226, 1.417], [9.167, 7.152, 7.573], [4.208, 10.354, 5.53], [0.955, 2.496, 1.02], [6.213, 4.049, 7.711], [1.077, 4.407, 6.592], [3.681, 5.551, 2.463], [9.398, 2.457, 2.603], [10.23, 4.618, 0.601], [5.448, 9.914, 0.684], [9.321, 10.001, 7.276], [3.095, 6.761, 9.117], [0.834, 6.894, 5.368], [2.731, 4.218, 0.041], [1.252, 9.994, 5.879], [0.727, 5.511, 8.79], [4.159, 0.185, 2.962], [6.022, 6.841, 3.105], [8.082, 0.884, 0.542], [4.588, 2.686, 1.742], [1.338, 8.605, 3.392], [4.723, 1.822, 7.561], [0.177, 7.406, 0.264], [6.369, 9.464, 3.627], [5.012, 4.898, 10.112], [8.484, 5.42, 5.681], [5.434, 3.468, 4.944], [6.192, 2.594, 10.1], [8.789, 7.966, 5.118], [2.869, 2.76, 5.84], [4.661, 8.959, 8.688], [1.925, 1.152, 3.977], [2.901, 7.75, 1.642], [8.817, 4.813, 2.847], [1.946, 3.515, 3.096], [10.445, 0.52, 9.958], [6.158, 8.662, 6.366], [2.145, 9.182, 10.079], [3.342, 7.701, 6.676], [8.227, 2.864, 5.421], [7.851, 6.086, 10.471], [5.197, 7.245, 0.549], [5.641, 6.272, 5.594], [3.591, 1.624, 10.425], [6.352, 6.818, 8.343], [8.996, 7.213, 2.743], [8.068, 1.654, 8.046], [8.491, 8.565, 9.625], [6.539, 0.706, 5.783], [0.025, 4.178, 4.475], [2.669, 10.544, 7.982]], "Ti": [[4.648, 3.323, 6.608], [2.908, 8.559, 8.49], [0.149, 4.003, 2.323]]}}, "structure_relaxed_by_dft": {"cubic_cell_side_angstrom": 10.515, "positions_angstrom": {"Al": [[5.302, 5.38, 8.436], [1.813, 3.929, 4.88], [7.345, 3.118, 8.721], [4.406, 3.262, 0.027], [4.743, 7.81, 5.646], [5.562, 0.389, 4.256]], "Hf": [[0.92, 3.816, 9.757], [9.515, 6.551, 9.481], [2.108, 6.042, 7.189], [7.457, 6.147, 1.814], [2.008, 0.661, 9.817], [1.077, 8.71, 1.302], [5.258, 10.416, 7.341], [2.732, 1.854, 2.236], [9.634, 3.874, 6.539], [8.281, 9.015, 3.217], [7.375, 7.0, 6.523], [8.619, 10.499, 9.126], [7.642, 3.14, 3.543], [1.76, 1.344, 6.657], [2.578, 9.891, 4.299], [3.513, 6.103, 0.436], [9.944, 0.989, 1.368], [2.3, 6.74, 3.526], [5.095, 8.511, 2.218], [5.033, 5.18, 3.867], [5.997, 1.205, 1.054], [10.415, 8.482, 6.411], [6.435, 8.35, 9.88], [8.521, 0.91, 6.016], [9.725, 6.126, 4.229]], "O": [[8.937, 4.068, 8.473], [6.587, 1.474, 3.021], [7.157, 8.31, 1.457], [10.394, 1.926, 6.369], [6.646, 10.19, 8.833], [3.91, 8.077, 4.073], [1.462, 2.223, 8.545], [3.853, 4.855, 7.475], [0.732, 5.847, 2.734], [2.985, 5.349, 4.915], [1.135, 7.903, 7.822], [8.953, 0.026, 4.332], [9.776, 9.621, 1.918], [6.413, 4.43, 2.571], [1.617, 0.225, 1.434], [9.157, 7.13, 7.53], [4.177, 10.349, 5.516], [0.946, 2.48, 0.99], [6.237, 4.056, 7.693], [1.106, 4.367, 6.586], [3.649, 5.538, 2.444], [9.359, 2.46, 2.6], [10.19, 4.611, 0.599], [5.414, 9.873, 0.684], [9.298, 9.963, 7.257], [3.073, 6.739, 9.086], [0.836, 6.86, 5.358], [2.709, 4.199, 0.007], [1.274, 9.959, 5.883], [0.738, 5.507, 8.758], [4.133, 0.192, 2.946], [5.992, 6.826, 3.091], [8.043, 0.873, 0.557], [4.552, 2.722, 1.775], [1.308, 8.577, 3.393], [4.728, 1.849, 7.556], [0.192, 7.369, 0.255], [6.323, 9.433, 3.615], [4.992, 4.889, 10.093], [8.455, 5.391, 5.68], [5.501, 3.462, 4.91], [6.187, 2.607, 10.088], [8.758, 7.94, 5.09], [2.91, 2.768, 5.807], [4.655, 8.898, 8.675], [1.911, 1.171, 3.998], [2.897, 7.746, 1.647], [8.78, 4.801, 2.856], [1.916, 3.516, 3.077], [10.418, 0.516, 9.933], [6.13, 8.647, 6.355], [2.13, 9.165, 10.059], [3.33, 7.686, 6.656], [8.237, 2.841, 5.402], [7.828, 6.056, 10.419], [5.178, 7.205, 0.546], [5.632, 6.246, 5.566], [3.618, 1.6, 10.444], [6.342, 6.806, 8.319], [8.961, 7.19, 2.716], [8.067, 1.663, 8.026], [8.468, 8.532, 9.581], [6.514, 0.704, 5.783], [0.025, 4.174, 4.488], [2.743, 0.013, 7.973]], "Ti": [[4.68, 3.326, 6.579], [2.887, 8.534, 8.472], [0.123, 3.995, 2.312]]}}, "run_times": ["melt and quench on the learned potential PET-MAD-S 1.6 (with VASP's single points, to correct its pressure), 6 runs (99 to 101 atoms): 5,629 to 9,289 s each on 4 vCPUs (AMD EPYC).", "r²SCAN+rVV10 relaxation in VASP, 6 runs (99 to 101 atoms): 364 to 1,047 s each on 16 vCPUs (AMD EPYC, Intel Xeon).", "r²SCAN response to a field in VASP, 4 runs (99 to 101 atoms): 681 to 1,608 s each on 16 vCPUs (AMD EPYC, Intel Xeon).", "r²SCAN+rVV10 force constants in VASP, 4 runs (99 to 101 atoms): 651 to 1,127 s each on 16 vCPUs (AMD EPYC, Intel Xeon).", "r²SCAN+rVV10 elastic constants in VASP, 5 runs (99 atoms): 533 to 1,978 s each on 16 vCPUs (AMD EPYC, Intel Xeon).", "HSE06 levels in VASP, 4 runs (99 to 101 atoms): 143 to 334 s each on 16 vCPUs (AMD EPYC, Intel Xeon).", "r²SCAN optical spectrum in VASP, 4 runs (99 to 101 atoms): 470 to 665 s each on 16 vCPUs (AMD EPYC, Intel Xeon).", "r²SCAN+rVV10 elastic constants in VASP, with no result: 1,363 s on 16 vCPUs (Intel Xeon)."]}